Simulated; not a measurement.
{"property": "migration barrier, by several methods", "host": "SrTiO3", "host_structure": "tetragonal", "defect": "interstitial Na", "charge": 1, "unpaired_electrons": 0, "definition": "The highest point of the lowest path that was found on which the guest can travel without end in at least one direction, counted from the defect's lowest form (a form is a relaxed local minimum), at a fixed charge and spin. As for diffusion in equilibrium, the path needn't pass through that form, though a guest that starts there has to get out of it first. The guest may take a host atom's site while that atom stays beside it (within 3.3 Å for the lowest form, unless the path has a lower one, and about 4.7 Å on the way, or 0.3 Å more in the larger cell). It leaves out the energy to form the defect, and any trapping at others. That path is r²SCAN's, for travel in all three dimensions, to within about 0.05 eV. Only this charge was tried. It needn't be the stable one at a given Fermi level.", "in_every_method": "The structures are r²SCAN's, in fixed supercells on the host's r²SCAN lattice, and the other methods' values are at those. A method shares the doubts of those that it builds on. There is no zero-point, thermal or spin–orbit term, and the two functionals have no added dispersion term. The values are for supercells with no spin polarisation, and a state with opposite moments on two parts of the defect can be lower. A charged cell has a uniform background, and no correction, which would nearly cancel in a barrier.", "check_against_measurements": "The only measured barriers of interstitials in oxides were of H, Li and He in TiO₂, SnO₂ and In₂O₃. The methods agreed far better with each other than with those. The search can miss a lower form or path, which no later method would mend, and a measured barrier can include trapping or be along a harder direction.", "methods": [{"method": "r²SCAN", "program": "dft", "how": "Plane-wave PAW DFT, on the host's r²SCAN lattice, with the supercell fixed and all atoms free. Forms were relaxed from many starts and joined by climbing-image elastic bands, in r²SCAN at 420 eV, in 80 sites with one mean-value k-point. The search then went on from its low forms and hops in 270 sites with one mean-value k-point. In all it took 70 relaxations and 53 bands in r²SCAN. r²SCAN's barrier is from single points on the deciding structures, at 520 eV with 2×2×2 k-points. Those runs were made earlier, and aren't among the times below.", "known_error": "It missed 5 measured barriers in oxides by 0.42 eV on average (at worst 1.16 too low).", "barrier_eV": 0.93}, {"method": "HSE06", "program": "dft", "how": "r²SCAN's value, plus the change from r²SCAN to HSE06 in self-consistent single points, in 80 sites at 520 eV with one mean-value k-point.", "known_error": "It missed 5 measured barriers in oxides by 0.44 eV on average (at worst 1.17 too low).", "barrier_eV": 0.95}, {"method": "RPA+ on r²SCAN's orbitals", "program": "dft", "how": "r²SCAN's value, plus the change from r²SCAN to exact exchange with random-phase correlation and a local short-range correction, evaluated once on r²SCAN's orbitals. That is for the whole cell of 80 sites at 500 eV, without the cores' correlation, at the one k-point (½, ½, 0).", "known_error": "It missed 5 measured barriers in oxides by 0.47 eV on average (at worst 1.16 too low). Another k-point moved its change by up to 0.24 eV in a test with a small gap, and by 0.03 or less in four others.", "barrier_eV": 0.98, "each_run_with_its_scf": ["16.1 minutes on 32 vCPUs, with 21 GiB", "16.1 minutes on 32 vCPUs, with 21 GiB"]}, {"method": "RPA+ on HSE06's orbitals", "program": "dft", "how": "HSE06's value, plus the change from HSE06 to exact exchange with random-phase correlation and a local short-range correction, evaluated once on HSE06's orbitals. That is for the whole cell of 80 sites at 500 eV, without the cores' correlation, at the one k-point (½, ½, 0).", "known_error": "It missed 5 measured barriers in oxides by 0.47 eV on average (at worst 1.16 too low). Other k-points moved its change by up to 0.05 eV in five hops in Si and Ge.", "barrier_eV": 0.99, "each_run_with_its_scf": ["19.1 minutes on 32 vCPUs, with 28 GiB", "18.4 minutes on 32 vCPUs, with 28 GiB"]}, {"method": "CCSD(T) embedded in RPA+", "program": "dft", "how": "The value in RPA+ on HSE06's orbitals, plus the change when coupled cluster with singles, doubles and perturbative triples replaces it for 64 electrons on and around 1 Na, 6 O and 1 Sr, in the same cell and at the same k-point. It keeps about 8 to 11 virtual natural orbitals for each occupied one, with an MP2 correction for more. The rest of the crystal stays in RPA+.", "known_error": "It missed 5 measured barriers in oxides by 0.46 eV on average (at worst 1.13 too low). A larger region or more virtual orbitals moved it by up to 0.03 eV in five simple closed-shell hops.", "barrier_eV": 0.96, "each_run_with_its_scf_and_rpa": ["56.0 minutes on 32 vCPUs, with 37 GiB", "50.4 minutes on 32 vCPUs, with 38 GiB"]}], "warnings_in_those_runs": {"correlation_precision": "With these settings, the correlated method runs partly below double precision."}, "structures": {"about": "r²SCAN's places in the smaller cell, in Å, of the atoms near the change, at the minimum and then at the saddle, where like atoms are paired by nearness. The saddle needn't lie beside the minimum, so the arrows needn't show a single hop, and an atom's periodic image may be nearer to the guest than the place that is shown. A star marks CCSD(T)'s region.", "unit_cell_ang": [[5.518, 0.0, 0.0], [0.0, 5.518, 0.0], [0.0, 0.0, 7.827]], "supercell_ang": [[-11.036, 0.0, 0.0], [0.0, 11.036, 0.0], [5.518, -5.518, -7.827]], "atoms": ["Na* 0.00 0.00 0.00 → -0.68 0.71 -0.59", "O* -1.40 1.40 0.66 → -1.60 1.67 0.78", "O* 1.46 1.38 0.61 → 1.26 1.28 0.36", "O* -1.38 -1.46 0.61 → -1.25 -1.23 0.35", "O* 1.45 -1.45 0.57 → 1.48 -1.46 0.16", "Sr* 0.02 -0.03 -2.33 → 0.41 -0.43 -2.12", "O* -2.46 -0.02 -1.53 → -2.57 0.15 -1.58", "O* 0.02 2.45 -1.53 → -0.13 2.62 -1.58", "Ti -0.01 2.78 0.34 → -0.03 2.92 0.52", "Ti -2.78 0.01 0.34 → -2.90 0.00 0.49", "Sr 0.00 0.00 2.60 → -0.02 0.02 2.40", "Ti 2.77 0.01 0.34 → 2.68 0.02 0.37", "Ti -0.01 -2.77 0.34 → -0.03 -2.69 0.38", "O 2.57 -0.01 -1.54 → 2.85 0.02 -1.68", "O 0.01 -2.57 -1.54 → -0.01 -2.84 -1.68", "Sr -2.73 2.73 -1.60 → -2.80 2.80 -1.55", "O -1.36 1.36 -3.72 → -1.30 1.32 -3.73"]}, "run_times": ["r²SCAN single point, in the DFT code, 2 runs (81 atoms): 8 s each on 16 vCPUs (AMD EPYC).", "HSE06 single point, in the DFT code, 2 runs (81 atoms): 38 to 40 s each on 16 vCPUs (AMD EPYC).", "RPA+ single point on r²SCAN's orbitals, in the DFT code, 2 runs (81 atoms): 965 to 968 s each on 32 vCPUs (AMD EPYC).", "RPA+ single point on HSE06's orbitals, in the DFT code, 2 runs (81 atoms): 1,102 to 1,147 s each on 32 vCPUs (AMD EPYC).", "CCSD(T) within RPA+ single point on HSE06's orbitals, in the DFT code, 2 runs (81 atoms): 3,026 to 3,360 s each on 32 vCPUs (AMD EPYC)."]}